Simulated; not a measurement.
{"formula": "K3LaCl6", "space_group": "P2_1/c", "property": "spin–orbit splittings at the band edges", "method": {"name": "r²SCAN with spin–orbit coupling", "program": "dft", "known_error": "In our tests on 11 semiconductors with no atom heavier than tellurium, r²SCAN's split-off energies were typically 5% under the measured ones (in Carrier and Wei, arXiv:cond-mat/0403409), while its gaps are usually too narrow, and its spin splittings have had only one test against measurement (Sakano et al., arXiv:1205.3005)."}, "notes": ["The bands, and so the gap, were made self-consistent with spin–orbit coupling, with no atom moved.", "The crystal has an inversion, which with time reversal keeps every level twofold, so no band's spins are split.", "Coordinates of k are in the reciprocal axes of the conventional cell.", "The remaining notes are on the crystal's structure and ground state.", "The gap of a halide in r²SCAN+rVV10 is typically 25 to 35% too narrow, by our tests."], "caution": "The crystal's structure or ground state is in some doubt; see the notes after the results.", "values": {"r²SCAN_gap_without_the_coupling_eV": 5.37, "r²SCAN_gap_with_the_coupling_eV": 5.3, "valence_top_at": "zone-boundary point k = (0.5, 0, 0)", "conduction_bottom_at": "zone-boundary point k = (0.5, 0, 0)", "valence_spin_splitting_meV": 0, "valence_spin_splitting_coefficient_α_eV_Å": 0, "conduction_spin_splitting_meV": 0, "conduction_spin_splitting_coefficient_α_eV_Å": 0}, "structure": {"cell": {"a": 7.396, "b": 8.038, "c": 12.614, "beta": 122.54}, "sites": [["K", "2a", 0, 0, 0], ["K", "4e", 0.206, 0.0834, 0.7399], ["La", "2d", 0.5, 0, 0.5], ["Cl", "4e", 0.1345, 0.1768, 0.4407], ["Cl", "4e", 0.2494, 0.7114, 0.4171], ["Cl", "4e", 0.4067, 0.0682, 0.2591]], "relaxed_in": "r²SCAN+rVV10", "starting_structure": "a calculated one from the Alexandria database"}, "ground_state": {"method": "r²SCAN+rVV10", "program": "dft", "energy_above_hull_meV_per_atom": 52, "magnetic_order": "none"}, "notes_on_the_results": {"notes": ["Without the coupling, neither edge is a threefold level that lies clear of the other bands, so no split-off energy is given.", "The remaining notes are on the crystal's structure and ground state.", "Learned potentials relaxed some other structures of this formula and put them higher, and DFT didn't calculate them, so one may still be lower."]}, "run_times": {"this_property": ["r²SCAN single point (20 atoms, 18 k-points): 13 s on 4 vCPUs (Intel Xeon).", "r²SCAN single point (20 atoms, 72 k-points): 10 s on 16 vCPUs (Intel Xeon).", "r²SCAN single point with band energies, 3 runs (20 atoms, 18 k-points): from 8 s (bands at 15 k-points) to 31 s (bands at 70 k-points) on 16 vCPUs (Intel Xeon), summing to 67 s.", "r²SCAN+SOC single point with band energies (20 atoms, 18 k-points, with a search for the band edges over many further k-points): 24 s on 16 vCPUs (Intel Xeon).", "Together these used 28 vCPU-minutes."]}}